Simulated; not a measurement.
{"formula": "CsHgRuCl6", "space_group": "P312", "property": "a calculation that gave no result", "of": {"calculation": "magnetocrystalline anisotropy", "settings": {"functional": "r2SCAN", "self-consistent": false}}, "method": {"name": "magnetocrystalline anisotropy, for the crystal as relaxed in r²SCAN+rVV10", "program": "dft"}, "notes": ["The remaining notes are on the crystal's structure and ground state.", "Without a U, the gap in r²SCAN+rVV10 of a compound with moments on an open d shell can be several times too narrow.", "With spin–orbit coupling a gap in r²SCAN+rVV10 is usually too narrow, so it needn't be nearer the real one than the gap without.", "The magnetic orders were compared without spin–orbit coupling, which is strong on Ru, and can change which is lowest.", "r²SCAN+rVV10 can choose the wrong magnetic order, or give one to a crystal that really has none."], "caution": "The crystal's structure or ground state is in some doubt; see the notes after the results.", "structure": {"cell": {"a": 6.618, "c": 7.58}, "sites": [["Cs", "1a", 0, 0, 0], ["Hg", "1d", "1/3", "2/3", 0.5], ["Ru", "1f", "2/3", "1/3", 0.5], ["Cl", "6l", 0.3769, 0.0379, 0.3221]], "relaxed_in": "r²SCAN+rVV10", "starting_structure": "a calculated one from the Alexandria database"}, "ground_state": {"method": "r²SCAN+rVV10", "program": "dft", "energy_above_hull_meV_per_atom": 62, "magnetic_order": "antiferromagnetic", "kind_of_order_is_decided_in_this_method": false}, "notes_on_the_results": {"notes": ["The anisotropy is not settled, since second variation couldn't be solved, and self-consistent runs alone aren't made for an order of so low a symmetry. The finest k-mesh has 32 points, with a smearing of 0.05 eV.", "The remaining notes are on the crystal's structure and ground state.", "The magnetic order is undecided, since the lowest states are too close to rank with confidence.", "The gap depends on the order: in r²SCAN+rVV10 and on the same k-points, another state, with a net moment of 1.0 μB per formula unit, has a gap that is 0.34 eV narrower."]}, "run_times": {"this_calculation": ["r²SCAN single point with force-theorem magnetic anisotropy, stopped by an error, 2 runs (18 atoms, 32 k-points, spin-polarised): 4.9 to 7.0 min each on 16 vCPUs (Intel Xeon).", "r²SCAN single point (18 atoms, 32 k-points, spin-polarised): 70 s on 16 vCPUs (Intel Xeon).", "pymatgen, Ewald sums of magnetic dipoles: 1 s on 4 vCPUs (AMD EPYC).", "Together these used 3.5 vCPU-hours."]}}